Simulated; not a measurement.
{"formula": "Ti2RuPd", "space_group": "P4/mmm", "property": "relaxed structure and formation energy", "method": {"name": "r²SCAN", "program": "dft", "known_error": "On alloys and other crystals with few anions or none in our tests, it missed measured formation enthalpies by 0.05 eV per atom and volumes by 1.5% on average. Its competing phases and elements may have used any of our builds. Put on one zero, their energies agreed within 0.13 meV per atom in nine of ten, but about one magnetic run in fifty ended in another state."}, "notes": ["A learned potential took the relaxation's first steps, and DFT finished it. No distortion of lower symmetry was looked for, except any that an order of spins or orbitals brings, so the crystal may be unstable against one.", "The hull is built from a list of measured and predicted phases of these elements, in the same method. Most of those were relaxed by a learned potential and then loosely by DFT, which in a few left the potential's cell as it was.", "In our tests the cohesive energies of 22 transition metals missed by 0.4 eV per atom on average, and a compound carries its elements' errors in proportion.", "The states at the Fermi level are averaged over about 0.1 eV."], "values": {"formation_energy_eV_per_atom": -0.605, "energy_above_hull_meV_per_atom": 92, "cohesive_energy_eV_per_atom": 5.55, "band_gap_eV": 0.0, "states_at_fermi_level_per_eV_per_atom": 0.94, "unenhanced_sommerfeld_coefficient_mJ_per_K2_per_mol_of_atoms": 2.21, "density_g_per_cm3": 8.4, "volume_Å3_per_atom": 14.99, "magnetic_order": "none", "dimensions_of_bonding": 3, "is_polar": false, "nearest_neighbours_Å": {"Ti–Pd": 2.69, "Ti–Ru": 2.69}, "neighbours": {"Ti": "4 Ru at 2.69 Å, 4 Pd at 2.69 Å and 6 Ti (4 at 3.10 and 2 at 3.12 Å)", "Ru": "8 Ti at 2.69 Å, 4 Pd at 3.10 Å and 2 Ru at 3.12 Å", "Pd": "8 Ti at 2.69 Å, 4 Ru at 3.10 Å and 2 Pd at 3.12 Å"}, "lowest_mixture_of_other_formulas": [{"formula": "TiRu", "space_group": "Pm-3m", "share_of_atoms": 0.5, "formation_energy_eV_per_atom": -0.839, "structure_is_from": "the Materials Project"}, {"formula": "Ti2Pd3", "space_group": "Cmcm", "share_of_atoms": 0.312, "formation_energy_eV_per_atom": -0.616, "structure_is_from": "the Materials Project"}, {"formula": "Ti2Pd", "space_group": "I4/mmm", "share_of_atoms": 0.188, "formation_energy_eV_per_atom": -0.453, "structure_is_from": "the Materials Project"}], "energy_above_that_mixture_meV_per_atom": 92}, "structure": {"cell": {"a": 4.382, "c": 3.121}, "sites": [["Ti", "2e", 0, 0.5, 0.5], ["Ru", "1a", 0, 0, 0], ["Pd", "1c", 0.5, 0.5, 0]], "relaxed_in": "r²SCAN", "before_relaxation": {"source": "a calculated one from the Alexandria database", "space_group": "P4/mmm", "cell": {"a": 4.412, "c": 3.13}, "sites": [["Ti", "2e", 0, 0.5, 0.5], ["Ru", "1a", 0, 0, 0], ["Pd", "1c", 0.5, 0.5, 0]]}}, "notes_on_the_results": {"notes": ["The formation energy is relative to ω-Ti (lower in r²SCAN than its usual form), hcp Ru and fcc Pd (ferromagnetic in r²SCAN, unlike the real metal; the moments lower that metal by about 10 meV per Pd atom).", "Another structure of this formula, one built by analogy with a form of Ti₂TcPd, in space group Fm-3m, lies 14 meV per atom above the crystal.", "No lower state came from starting with parallel or opposed spins."]}, "run_times": {"relaxation_and_ground_state": ["The learned potential PET-MAD, first guess at the structure, which DFT may not use (4 atoms): 13 s on 4 vCPUs (Intel Xeon).", "r²SCAN single point, 17 runs: from 6 s (4 atoms, 504 k-points, light settings) to 27 s (8 atoms, 252 k-points, spin-polarised, light settings) on 4 vCPUs (Intel Xeon), summing to 3.9 min.", "r²SCAN relaxation (4 atoms, 588 k-points, 5 steps): 17 s on 4 vCPUs (Intel Xeon).", "r²SCAN relaxation (4 atoms, 3,388 k-points, 4 steps): 5 s on 16 vCPUs (AMD EPYC).", "r²SCAN single point with band energies (4 atoms, 784 k-points, bands at 328 k-points): 13 s on 4 vCPUs (Intel Xeon).", "Together these used 20 vCPU-minutes."]}}